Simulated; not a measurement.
{"formula": "Er2H2IBr3", "space_group": "P3m1", "property": "band gap", "method": {"name": "HSE06, without phonons or spin–orbit coupling, but for the values that name the coupling", "program": "our DFT code"}, "notes": ["Real 4f levels can lie within the gap, and absorb light below it.", "Coordinates of k are in the reciprocal axes of the conventional cell.", "The remaining notes are on the crystal's structure and ground state.", "Er is calculated as trivalent, with its 4f electrons held in the core, so their moment and levels are left out. Its PAW file is pslibrary's, regenerated with an added f projector that was set by agreement with VASP.", "The ground state's values with spin–orbit coupling are our DFT code's without it, plus the changes that VASP finds in r²SCAN, since our DFT code can't add it with our PAW files that hold 4f electrons in the core."], "caution": "The crystal's structure or ground state is in some doubt; see the notes after the results.", "structure": {"cell": {"a": 3.808, "c": 14.313}, "sites": [["Er", "1a", 0, 0, 0], ["Er", "1a", 0, 0, 0.4836], ["H", "1b", "1/3", "2/3", 0.4838], ["H", "1c", "2/3", "1/3", 0.9975], ["I", "1b", "1/3", "2/3", 0.8508], ["Br", "1b", "1/3", "2/3", 0.1307], ["Br", "1c", "2/3", "1/3", 0.3524], ["Br", "1c", "2/3", "1/3", 0.6151]], "relaxed_in": "r²SCAN+rVV10", "starting_structure": "a calculated one from the Open Quantum Materials Database"}, "values": {"band_gap_eV": 4.11, "gap_type": "direct", "valence_top_at": "Γ", "conduction_bottom_at": "Γ", "least_direct_gap_eV": 4.11, "band_gap_with_spin_orbit_eV": 3.78, "least_direct_gap_with_spin_orbit_eV": 3.78}, "ground_state": {"method": "r²SCAN+rVV10", "program": "our DFT code", "energy_above_hull_meV_per_atom": 7, "band_gap_eV": 3.6, "band_gap_with_spin_orbit_eV": 3.27, "magnetic_order_without_4f_moments": "none"}, "notes_on_the_results": {"notes": ["The conduction bands are as low at a point near k = (0.18, 0, 0), to within 0.01 eV.", "The gap with spin–orbit coupling is HSE06's, less the 0.33 eV that the coupling takes from the gap in VASP's r²SCAN on this structure. That is only an estimate, and may be too wide, since VASP's band edges weren't searched for. The least direct gap with it is estimated in the same way. The coupling can't be added in our DFT code, since our PAW files with 4f electrons in the core are only scalar-relativistic.", "The remaining notes are on the crystal's structure and ground state.", "The ground state's band edges weren't searched for again with spin–orbit coupling, so its gap with that may be too wide."], "on_the_method": {"known_error": "In our tests on ten ionic halides to which it gave 4 to 6 eV, HSE06 was 1.1 to 2.6 eV narrower than the measured band gap."}}, "run_times": {"this_property": ["Our DFT code, HSE06 single point with band energies (8 atoms, 36 k-points, bands at 2 k-points): 43 s on 16 vCPUs (Intel Xeon)."]}}